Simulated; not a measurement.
{"formula": "TiCu4ZnAl2", "space_group": "I4_1/amd", "property": "relaxed structure and formation energy", "method": {"name": "r²SCAN", "program": "dft", "known_error": "On alloys and other crystals with few anions or none in our tests, it missed measured formation enthalpies by 0.05 eV per atom and volumes by 1.5% on average. Its competing phases and elements may have used any of our builds. Put on one zero, their energies agreed within 0.13 meV per atom in nine of ten, but about one magnetic run in fifty ended in another state."}, "notes": ["A learned potential took the relaxation's first steps, and DFT finished it. No distortion of lower symmetry was looked for, except any that an order of spins or orbitals brings, so the crystal may be unstable against one.", "The hull is built from a list of measured and predicted phases of these elements, in the same method. Most of those were relaxed by a learned potential and then loosely by DFT, which in a few left the potential's cell as it was.", "In our tests the cohesive energies of 22 transition metals missed by 0.4 eV per atom on average, and a compound carries its elements' errors in proportion.", "The states at the Fermi level are averaged over about 0.1 eV.", "Our list of phases has no other structure of this formula, so none was compared."], "structure": {"origin_choice": 2, "cell": {"a": 5.861, "c": 12.237}, "sites": [["Ti", "4a", 0, 0.75, 0.125], ["Cu", "16f", 0.2525, 0, 0], ["Zn", "4b", 0, 0.25, 0.375], ["Al", "8e", 0, 0.25, 0.1228]], "relaxed_in": "r²SCAN", "before_relaxation": {"source": "a calculated one from the Open Quantum Materials Database", "space_group": "I4_1/amd", "origin_choice": 2, "cell": {"a": 5.884, "c": 12.381}, "sites": [["Ti", "4a", 0, 0.75, 0.125], ["Cu", "16f", 0.2509, 0, 0], ["Zn", "4b", 0, 0.25, 0.375], ["Al", "8e", 0, 0.25, 0.1235]]}}, "values": {"formation_energy_eV_per_atom": -0.212, "energy_above_hull_meV_per_atom": 65, "cohesive_energy_eV_per_atom": 3.83, "band_gap_eV": 0.0, "states_at_fermi_level_per_eV_per_atom": 0.19, "unenhanced_sommerfeld_coefficient_mJ_per_K2_per_mol_of_atoms": 0.44, "density_g_per_cm3": 6.66, "volume_Å3_per_atom": 13.14, "magnetic_order": "none", "dimensions_of_bonding": 3, "is_polar": false, "nearest_neighbours_Å": {"Cu–Al": 2.57, "Cu–Zn": 2.57, "Ti–Cu": 2.58}, "neighbours": {"Ti": "8 Cu at 2.58 Å and 6 Al (4 at 2.93 and 2 at 3.03 Å)", "Cu": "2 Zn at 2.57 Å, 4 Al (2 at 2.57 and 2 at 2.58 Å), 2 Ti at 2.58 Å and 4 Cu (1 at 2.90, 2 at 2.93 and 1 at 2.96 Å)", "Zn": "8 Cu at 2.57 Å and 4 Al at 2.93 Å", "Al": "8 Cu (4 at 2.57 and 4 at 2.58 Å), 3 Ti (2 at 2.93 and 1 at 3.03 Å) and 2 Zn at 2.93 Å"}, "lowest_mixture_of_other_formulas": [{"formula": "Cu9Al4", "space_group": "P-43m", "share_of_atoms": 0.406, "formation_energy_eV_per_atom": -0.23, "structure_is_from": "the Materials Project"}, {"formula": "Cu2TiAl", "space_group": "Fm-3m", "share_of_atoms": 0.365, "formation_energy_eV_per_atom": -0.337, "structure_is_from": "the Materials Project"}, {"formula": "TiZn2Al", "space_group": "P4/mmm", "share_of_atoms": 0.135, "formation_energy_eV_per_atom": -0.357, "structure_is_from": "Alexandria"}, {"formula": "Cu5Zn8", "space_group": "I-43m", "share_of_atoms": 0.094, "formation_energy_eV_per_atom": -0.126, "structure_is_from": "the Materials Project"}], "energy_above_that_mixture_meV_per_atom": 65}, "notes_on_the_results": {"notes": ["The formation energy is relative to ω-Ti (lower in r²SCAN than its usual form), fcc Cu, hcp Zn and fcc Al.", "No lower state came from starting with parallel or opposed spins.", "Its electrons could fill whole bands, but these overlap the next by at least 1.22 eV."]}, "run_times": {"relaxation_and_ground_state": ["The learned potential PET-MAD, first guess at the structure, which DFT may not use (16 atoms): 8 s on 4 vCPUs (Intel Xeon).", "r²SCAN single point, 9 runs (16 atoms): from 11 s (147 k-points, light settings) to 40 s (147 k-points, spin-polarised, light settings) on 4 vCPUs (Intel Xeon), summing to 3.4 min.", "r²SCAN single point, 3 runs (32 atoms, spin-polarised, light settings): from 27 s to 67 s (both of those: 72 k-points) on 16 vCPUs (Intel Xeon), summing to 2.0 min.", "r²SCAN relaxation (16 atoms, 200 k-points, 5 steps): 16 s on 16 vCPUs (Intel Xeon).", "r²SCAN single point with band energies (16 atoms, 200 k-points, bands at 112 k-points): 6 s on 16 vCPUs (AMD EPYC).", "Together these used 53 vCPU-minutes."]}}